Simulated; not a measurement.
{"material": "amorphous SiO₂/largely crystalline HfO₂ with an oxide layer of 75% Ga and 25% Tl", "family": "dipole layers between amorphous silica and largely crystalline hafnia", "design": {"dopant": "Tl", "codopant": "Ga", "share": 75}, "added_cations_1e14_per_cm2": {"Ga": 5.44, "Tl": 1.81}, "method": "Learned potentials made this structure. NEP89 quenched the two films, and PET-MAD relaxed them, and then, with every mass set to 25 u, melted the middle of the stack at 5000 K, held it at 3200 K for 4.5 ps, cooled it to 1400 K in 9 ps and then to 100 K, and relaxed it. r²SCAN at 500 eV (PAW, Γ point, dipole correction) then relaxed it for up to 12 steps, towards 0.12 eV/Å. Atoms tagged 0 stayed where the potentials put them, and those tagged 2 moved as one body. The undoped stacks' and crystalline oxides' values were calculated beforehand in the DFT code, with the same PAW files. A threshold shift is the vacuum step of a blank, which is the same stack with a layer of HfO₂, less this stack's.", "check_against_measurements": "This method missed its check: for six elements, differences between mean shifts were 0.32 V off, where 0.25 was allowed and predicting no change gives 0.44. That supports a large change's direction, and not its size. The other quantities are unchecked. No measured shift was compared for Ga. No measured shift was compared for Tl.", "limits": "There is no silicon channel, gate metal or fixed charge, and the layer was put at the interface by hand. The potentials have no explicit long-range electrostatics. PET-MAD's energies favour large dipoles more than r²SCAN's do, so it probably exaggerates differences between layers. The slab's free faces can set its gap. The melt's height is fixed by an assumed volume for each oxide, which the added thickness mostly repeats.", "note": "This is one small glass. Its step scatters from glass to glass by 0.6 to 1.2 V, depending on the layer, so only the mean of many is a prediction. A state's shares are as the DFT code divides it among the atoms, and another division would give other shares.", "zero_of_the_shifts": "The blank only adds HfO₂ to HfO₂, which should shift nothing, yet its vacuum step lies 0.26 ± 0.05 V from that of the stack with no layer, for an unknown cause. So the zero of these shifts is unsure by about that much, and those from the blank were mostly more negative than the measured ones.", "threshold_shift_of_all_cells_V": {"mean": -0.435, "standard_error": 0.077, "cells": 125, "mean_from_the_stack_with_no_layer": -0.174}, "r2SCAN": {"vacuum_step_hafnia_less_silica_eV": -1.328, "slab_gap_eV": 4.198, "highest_filled_state_shares": {"O": 0.9, "Si": 0.01, "Hf": 0.01, "Ga": 0.03, "Tl": 0.06}, "lowest_empty_state_shares": {"O": 0.52, "Si": 0.02, "Hf": 0.14, "Ga": 0.29, "Tl": 0.03}, "threshold_shift_V": -0.595, "largest_force_left_eV_per_angstrom": 0.899, "dopants": {"Ga": {"effective_coordination_number": 4.12, "oxygen_bond_angstrom": 1.888, "share_of_its_oxygens_on_Si": 0.3, "share_of_its_oxygens_on_Hf": 0.7}, "Tl": {"effective_coordination_number": 5.64, "oxygen_bond_angstrom": 2.897, "share_of_its_oxygens_on_Si": 0.64, "share_of_its_oxygens_on_Hf": 0.45}}, "Si_O_Si_bridges": 44, "oxygens_on_one_Si": 8, "O_O_bonds": 0}, "structure_from_the_learned_potentials": {"cell_angstrom": [10.5, 10.5, 29.0], "elements": "O O O O O Si O Si O O O O Si O Si O Si O Si O O O O Si O Si Si Si O Si O O O Si O Si Si O Si Si O O Si O O Si O Si O O O O O O O Si Si O O O O Si O O O O O O Si O O Si O O O O Hf O Hf Hf Hf Hf O O O O O O O Hf O O O O O O Hf O Hf Hf O O O O O O Hf O O O O Hf O Hf O O O Hf O Hf O O O O Hf O O O O O Hf Hf Hf O O Hf Hf O O Hf O Hf Hf Hf Ga Tl Ga O O Ga O Tl O Ga O O Ga O O O Ga O", "tags": "111010001010100110011111111010010001111111010010001100111010000001000010112111222221212221211121221211112122112121212222221122122212111112112112111111111111111111", "positions_angstrom": [[4.445, 1.515, 10.916], [2.589, 7.74, 10.136], [5.326, 6.259, 10.988], [7.817, 4.798, 8.214], [0.274, 4.032, 12.281], [1.522, 1.25, 6.463], [5.402, 3.393, 7.957], [4.64, 0.647, 6.594], [3.988, 1.856, 13.833], [2.52, 8.545, 5.643], [3.87, 4.429, 9.985], [1.077, 5.396, 6.944], [4.572, 0.352, 9.741], [9.558, 6.74, 8.175], [8.636, 4.002, 7.058], [9.583, 0.955, 9.612], [1.998, 6.74, 11.236], [3.071, 0.876, 6.349], [10.462, 2.067, 8.817], [2.301, 2.435, 11.984], [9.773, 8.341, 13.886], [7.675, 6.814, 9.988], [5.369, 1.03, 15.832], [0.24, 4.398, 10.694], [10.21, 1.478, 12.103], [0.376, 8.854, 12.833], [3.86, 1.662, 15.47], [1.106, 8.886, 6.361], [7.253, 5.41, 12.315], [4.436, 5.568, 5.962], [0.708, 10.421, 5.9], [0.65, 3.056, 9.908], [4.964, 9.688, 5.961], [10.241, 6.297, 6.756], [1.336, 2.779, 5.858], [6.578, 9.724, 11.707], [4.315, 5.088, 11.376], [7.968, 0.057, 11.491], [3.886, 2.3, 12.248], [9.51, 0.373, 11.142], [3.088, 5.869, 12.084], [9.291, 4.872, 10.248], [2.011, 4.146, 6.49], [10.326, 9.493, 11.425], [1.316, 8.785, 7.987], [4.153, 4.334, 8.442], [0.945, 2.384, 14.246], [5.995, 3.208, 6.433], [0.04, 7.7, 5.978], [4.352, 5.691, 7.583], [1.173, 5.66, 10.38], [6.859, 8.139, 12.036], [7.597, 3.036, 6.327], [9.241, 5.176, 6.088], [3.092, 10.181, 9.587], [0.818, 2.528, 12.666], [6.852, 6.649, 11.376], [9.753, 3.099, 7.799], [7.153, 2.34, 14.124], [5.626, 4.54, 5.568], [3.855, 8.33, 7.882], [4.02, 8.399, 6.252], [4.667, 7.1, 5.516], [5.421, 1.825, 5.829], [1.115, 1.322, 8.008], [5.686, 9.828, 10.34], [2.792, 3.655, 7.843], [5.012, 0.698, 8.179], [2.661, 8.774, 8.904], [3.067, 4.83, 5.448], [4.742, 3.755, 12.245], [8.626, 5.834, 9.144], [0.656, 8.058, 17.829], [4.104, 0.466, 18.084], [2.348, 2.08, 23.55], [2.654, 6.591, 16.054], [4.046, 9.497, 19.443], [9.215, 8.341, 19.425], [7.598, 8.477, 23.124], [2.346, 5.891, 22.028], [0.597, 8.478, 23.126], [0.598, 3.227, 23.126], [7.598, 7.004, 21.736], [7.313, 10.4, 17.698], [0.597, 9.729, 21.541], [9.301, 0.408, 19.846], [0.598, 1.756, 21.736], [5.848, 7.332, 23.55], [0.598, 4.479, 21.543], [5.764, 6.797, 18.273], [9.345, 9.771, 23.497], [8.714, 7.777, 16.488], [2.377, 5.611, 19.811], [1.187, 7.505, 12.389], [9.346, 2.08, 23.549], [9.413, 3.142, 19.78], [4.098, 8.477, 23.127], [7.596, 1.755, 21.735], [6.016, 1.356, 17.931], [5.847, 5.891, 22.028], [7.603, 5.741, 18.048], [2.513, 3.048, 19.376], [5.792, 5.558, 19.93], [7.78, 5.609, 14.912], [2.347, 7.331, 23.552], [0.559, 0.349, 17.977], [5.846, 0.642, 22.025], [9.347, 7.33, 23.551], [5.73, 3.097, 19.112], [2.302, 8.371, 19.684], [4.095, 4.477, 21.544], [0.592, 9.472, 19.396], [7.597, 9.728, 21.54], [2.296, 6.91, 18.107], [4.095, 9.727, 21.542], [9.844, 0.341, 15.614], [2.345, 9.772, 23.5], [2.346, 0.642, 22.026], [0.598, 7.005, 21.737], [9.347, 0.642, 22.024], [5.847, 2.081, 23.55], [5.846, 4.523, 23.502], [5.931, 0.427, 19.873], [9.404, 5.612, 19.875], [7.597, 3.227, 23.126], [4.097, 1.755, 21.737], [5.682, 7.025, 16.214], [4.097, 7.004, 21.74], [7.595, 4.478, 21.543], [2.344, 4.522, 23.503], [7.663, 4.128, 19.371], [9.347, 5.892, 22.027], [7.626, 9.63, 19.47], [5.022, 4.644, 14.764], [4.227, 5.401, 17.832], [2.245, 1.529, 17.998], [4.114, 4.23, 19.482], [9.347, 4.52, 23.499], [2.315, 0.375, 19.859], [6.734, 4.268, 13.91], [5.848, 9.773, 23.499], [0.635, 4.193, 19.38], [9.482, 6.805, 18.148], [4.097, 3.227, 23.127], [0.937, 0.658, 14.863], [3.591, 8.738, 14.582], [4.233, 5.73, 15.905], [0.536, 2.792, 17.853], [1.394, 9.881, 13.577], [9.557, 1.734, 18.42], [3.557, 2.715, 16.67], [0.24, 5.538, 14.763], [5.779, 10.406, 12.923], [7.275, 7.31, 15.364], [2.574, 0.635, 15.812], [0.57, 5.541, 17.865], [9.101, 9.264, 15.355], [7.293, 9.318, 14.917], [7.85, 2.486, 17.972], [4.059, 8.002, 18.042], [6.603, 0.592, 14.41], [6.054, 8.341, 19.493]]}, "structure_after_r2SCAN": {"cell_angstrom": [10.5, 10.5, 29.0], "elements": "O O O O O Si O Si O O O O Si O Si O Si O Si O O O O Si O Si Si Si O Si O O O Si O Si Si O Si Si O O Si O O Si O Si O O O O O O O Si Si O O O O Si O O O O O O Si O O Si O O O O Hf O Hf Hf Hf Hf O O O O O O O Hf O O O O O O Hf O Hf Hf O O O O O O Hf O O O O Hf O Hf O O O Hf O Hf O O O O Hf O O O O O Hf Hf Hf O O Hf Hf O O Hf O Hf Hf Hf Ga Tl Ga O O Ga O Tl O Ga O O Ga O O O Ga O", "tags": "111010001010100110011111111010010001111111010010001100111010000001000010112111222221212221211121221211112122112121212222221122122212111112112112111111111111111111", "positions_angstrom": [[4.516, 1.617, 10.784], [2.516, 7.795, 10.179], [5.46, 6.35, 11.15], [7.817, 4.798, 8.214], [0.232, 3.943, 12.309], [1.522, 1.25, 6.463], [5.402, 3.393, 7.957], [4.64, 0.647, 6.594], [4.324, 1.994, 13.627], [2.52, 8.545, 5.643], [3.881, 4.675, 9.947], [1.077, 5.396, 6.944], [4.587, 0.368, 9.718], [9.558, 6.74, 8.175], [8.636, 4.002, 7.058], [9.726, 0.896, 9.663], [1.964, 6.827, 11.334], [3.071, 0.876, 6.349], [10.462, 2.067, 8.817], [2.39, 2.466, 11.934], [9.894, 8.434, 14.298], [7.672, 6.858, 9.923], [6.054, 1.41, 15.524], [0.214, 4.398, 10.739], [10.37, 1.418, 12.136], [0.423, 8.874, 13.103], [4.499, 1.88, 15.229], [1.106, 8.886, 6.361], [7.645, 5.722, 12.349], [4.436, 5.568, 5.962], [0.708, 10.421, 5.9], [0.647, 3.105, 9.878], [4.964, 9.688, 5.961], [10.241, 6.297, 6.756], [1.336, 2.779, 5.858], [6.669, 9.832, 11.648], [4.362, 5.247, 11.356], [8.042, 0.163, 11.405], [3.994, 2.423, 12.108], [9.621, 0.35, 11.2], [3.154, 6.022, 12.1], [9.267, 4.862, 10.258], [2.011, 4.146, 6.49], [10.289, 9.447, 11.698], [1.316, 8.785, 7.987], [4.153, 4.334, 8.442], [1.192, 2.348, 14.261], [5.995, 3.208, 6.433], [0.04, 7.7, 5.978], [4.352, 5.691, 7.583], [1.111, 5.715, 10.549], [7.007, 8.282, 12.01], [7.597, 3.036, 6.327], [9.241, 5.176, 6.088], [3.117, 10.175, 9.596], [0.939, 2.486, 12.699], [6.994, 6.789, 11.379], [9.753, 3.099, 7.799], [8.024, 2.406, 13.727], [5.626, 4.54, 5.568], [3.855, 8.33, 7.882], [4.02, 8.399, 6.252], [4.667, 7.1, 5.516], [5.421, 1.825, 5.829], [1.115, 1.322, 8.008], [5.719, 9.866, 10.327], [2.792, 3.655, 7.843], [5.012, 0.698, 8.179], [2.661, 8.774, 8.904], [3.067, 4.83, 5.448], [4.736, 3.891, 12.137], [8.626, 5.834, 9.144], [1.515, 8.015, 17.426], [5.011, 0.527, 17.719], [3.294, 2.17, 23.134], [3.625, 6.607, 15.645], [4.998, 9.524, 19.034], [10.173, 8.381, 19.143], [8.544, 8.567, 22.707], [3.292, 5.981, 21.612], [1.543, 8.568, 22.71], [1.544, 3.317, 22.709], [8.544, 7.094, 21.319], [8.149, 10.545, 17.316], [1.543, 9.819, 21.125], [10.267, 0.478, 19.283], [1.544, 1.846, 21.319], [6.794, 7.422, 23.133], [1.544, 4.569, 21.126], [6.785, 6.927, 17.775], [10.291, 9.861, 23.08], [9.01, 8.105, 16.72], [3.327, 5.727, 19.378], [1.193, 7.541, 12.557], [10.292, 2.17, 23.133], [10.244, 3.218, 19.303], [5.044, 8.567, 22.71], [8.542, 1.844, 21.319], [6.835, 1.526, 17.602], [6.792, 5.981, 21.611], [8.539, 5.723, 17.659], [3.377, 3.166, 19.077], [6.707, 5.688, 19.5], [9.03, 5.614, 14.831], [3.293, 7.42, 23.135], [1.783, 0.129, 17.438], [6.792, 0.732, 21.609], [10.293, 7.42, 23.134], [6.565, 3.17, 18.798], [3.248, 8.423, 19.234], [5.041, 4.567, 21.128], [1.534, 9.482, 18.984], [8.543, 9.818, 21.123], [3.227, 6.969, 17.679], [5.041, 9.817, 21.126], [10.324, 0.726, 15.976], [3.291, 9.862, 23.083], [3.292, 0.732, 21.61], [1.543, 7.095, 21.32], [10.293, 0.732, 21.608], [6.793, 2.171, 23.134], [6.792, 4.613, 23.085], [6.898, 0.511, 19.471], [10.349, 5.701, 19.495], [8.543, 3.316, 22.71], [5.043, 1.845, 21.32], [6.681, 7.093, 15.66], [5.043, 7.093, 21.323], [8.541, 4.568, 21.126], [3.29, 4.612, 23.086], [8.512, 4.176, 18.973], [10.293, 5.981, 21.61], [8.578, 9.658, 19.066], [6.067, 4.554, 14.583], [5.253, 5.507, 17.392], [3.155, 1.564, 17.753], [4.989, 4.386, 19.064], [10.292, 4.61, 23.083], [3.256, 0.433, 19.525], [7.822, 4.383, 13.837], [6.794, 9.862, 23.082], [1.501, 4.192, 18.989], [10.355, 6.844, 17.828], [5.043, 3.316, 22.71], [1.455, 0.735, 15.116], [4.152, 8.902, 14.256], [5.244, 5.82, 15.49], [1.404, 2.691, 17.517], [1.462, 9.873, 13.837], [10.306, 1.748, 17.764], [4.223, 2.937, 16.42], [1.361, 5.23, 14.752], [5.94, 10.578, 12.856], [8.423, 7.35, 14.96], [3.3, 0.782, 15.604], [1.46, 5.524, 17.469], [9.165, 9.818, 15.753], [7.73, 9.758, 14.703], [8.613, 2.646, 17.51], [5.016, 8.063, 17.597], [7.136, 0.87, 14.062], [6.972, 8.428, 19.087]]}, "run_times": ["melt and quench of 2 cells with the learned potential PET-MAD, 64 runs (162 atoms): 3,101 to 7,456 s each on 4 vCPUs (AMD EPYC, Intel Xeon).", "r²SCAN relaxation, 126 runs (162 atoms): 112 to 1,014 s each on 16 vCPUs (AMD EPYC, Intel Xeon).", "HSE06 single point, 4 runs (162 atoms): 435 to 557 s each on 16 vCPUs (AMD EPYC)."]}